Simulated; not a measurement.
{"formula": "Sc(NH3)Br3", "space_group": "P-1", "property": "Seebeck coefficient against doping and temperature", "of": {"carriers": "holes"}, "method": {"name": "Boltzmann equation at a constant relaxation time, on HSE06's bands with spin–orbit coupling, as our own script fitted them to its levels and r²SCAN's", "program": "The DFT code and BoltzTraP2 26.3.1", "known_error": "In our only tests with gaps over 1 eV in r²SCAN, on three oxides and TiCoSb, whose gaps reach 2.2 eV, it fell short of all 14 measured coefficients, typically by a third. Our checks add no k-points between the lines that a note describes, so a value can occasionally be off by several times what they show, above all where many bands cross near an edge, as in a supercell."}, "notes": ["Each mass is that of one parabolic band with as many holes and the same conductivity or Seebeck coefficient.", "The values without an axis are for grains of all orientations side by side. In so low a symmetry the axes are the conductivity's principal ones, which are found anew at each doping and temperature.", "While one sign of carrier conducts, the coefficient depends on how the relaxation time changes with energy, and not on its length. The second set of values has scattering in proportion to the density of states, which in doped crystals missed measurements by more, nearly always falling short, and sometimes had the wrong sign.", "The highest power factor is sought among the dopings of 10¹⁷ to 10²¹ per cm³ that give the coefficient the carriers' own sign, and leave the Fermi level within 0.5 eV of the gap.", "Doping only moves the Fermi level in the static crystal's bands, which is crude at 10²¹ per cm³. Phonon drag and polarons are left out, and whether the crystal can be so doped or so heated isn't calculated.", "The remaining notes are on the crystal's structure and ground state.", "The gap in r²SCAN+rVV10 is typically 20 to 30% too narrow, by our tests."], "values": {"net_doping_per_cm3": [1e+18, 1e+19, 1e+20, 1e+21], "seebeck_coefficient_microvolt_per_K": {"300 K": [574, 378, 192, 45], "600 K": [662, 464, 269, 96], "900 K": [715, 516, 320, 135]}, "seebeck_coefficient_with_scattering_by_density_of_states_microvolt_per_K": {"300 K": [500, 304, 130, 2], "600 K": [601, 403, 210, 36], "900 K": [656, 458, 261, 73]}, "seebeck_coefficient_by_axis_microvolt_per_K": {"best conducting": {"300 K": [581, 384, 198, 48], "600 K": [668, 470, 274, 98], "900 K": [718, 520, 322, 136]}, "second": {"300 K": [562, 365, 176, 8], "600 K": [634, 436, 239, 59], "900 K": [684, 486, 288, 103]}, "third": {"300 K": [536, 339, 159, 86], "600 K": [666, 469, 280, 141], "900 K": [741, 543, 349, 173]}}, "conductivity_over_relaxation_time_1e18_per_ohm_m_s": {"300 K": [0.02, 0.2, 1.8, 11], "600 K": [0.014, 0.14, 1.3, 9.0], "900 K": [0.0094, 0.094, 0.91, 7.0]}, "conductivity_over_relaxation_time_by_axis_1e18_per_ohm_m_s": {"best conducting": {"300 K": [0.044, 0.44, 4.2, 28], "600 K": [0.032, 0.32, 3.1, 22], "900 K": [0.023, 0.23, 2.2, 17]}, "second": {"300 K": [0.011, 0.11, 0.97, 3.7], "600 K": [0.0063, 0.063, 0.59, 3.1], "900 K": [0.0038, 0.038, 0.36, 2.3]}, "third": {"300 K": [0.0038, 0.037, 0.29, 1.6], "600 K": [0.0022, 0.022, 0.21, 1.6], "900 K": [0.0017, 0.017, 0.16, 1.4]}}, "fermi_level_below_the_valence_band_top_eV": {"300 K": [-0.11, -0.05, 0.02, 0.15], "600 K": [-0.28, -0.16, -0.04, 0.12], "900 K": [-0.49, -0.31, -0.13, 0.08]}, "conductivity_mass_in_electron_masses": {"300 K": [1.4, 1.4, 1.6, 2.5], "600 K": [2.1, 2.1, 2.2, 3.1], "900 K": [3.0, 3.0, 3.1, 4.0]}, "seebeck_mass_in_electron_masses": {"300 K": [1.9, 1.9, 1.9, 1.5], "600 K": [1.9, 1.9, 1.8, 1.7], "900 K": [1.8, 1.8, 1.8, 1.8]}, "highest_power_factor_over_relaxation_time_1e10_W_per_m_K2_s": {"300 K": 6.9, "600 K": 12, "900 K": 14}, "doping_at_that_power_factor_per_cm3": {"300 K": 2e+20, "600 K": 3e+20, "900 K": 5e+20}, "seebeck_coefficient_at_that_power_factor_microvolt_per_K": {"300 K": 161, "600 K": 179, "900 K": 187}, "gap_of_these_bands_eV": 4.2}, "structure": {"cell": {"a": 7.326, "b": 9.465, "c": 9.513, "alpha": 73.16, "beta": 77.44, "gamma": 79.06}, "sites": [["Sc", "2i", 0.0772, 0.1958, 0.4417], ["Sc", "2i", 0.4002, 0.3083, 0.0535], ["N", "2i", 0.2627, 0.2912, 0.5396], ["N", "2i", 0.3142, 0.794, 0.0412], ["H", "2i", 0.2057, 0.7702, 0.0044], ["H", "2i", 0.2331, 0.2671, 0.6535], ["H", "2i", 0.2498, 0.405, 0.5028], ["H", "2i", 0.2863, 0.7586, 0.1551], ["H", "2i", 0.3012, 0.9078, 0.0158], ["H", "2i", 0.4026, 0.254, 0.5135], ["Br", "2i", 0.0853, 0.4276, 0.2049], ["Br", "2i", 0.0973, 0.9586, 0.6728], ["Br", "2i", 0.2295, 0.6797, 0.4334], ["Br", "2i", 0.2245, 0.1845, 0.928], ["Br", "2i", 0.4051, 0.0799, 0.2937], ["Br", "2i", 0.4108, 0.5487, 0.8262]], "relaxed_in": "r²SCAN+rVV10", "starting_structure": "a measured one from the Crystallography Open Database"}, "ground_state": {"method": "r²SCAN+rVV10", "program": "dft", "energy_above_hull_meV_per_atom": 0, "magnetic_order": "none"}, "notes_on_the_results": {"notes": ["The bands are r²SCAN's, corrected by a fit to HSE06's own levels at 36 k-points. Near the edges the fit misses a point that is left out of it by about 2 meV, on average.", "The bands have a gap of 4.20 eV, against a gap of 3.27 eV in r²SCAN with spin–orbit coupling.", "Within 0.3 eV of their top, the valence bands have maxima at Γ (one valley), at Γ (one valley, 0.17 eV lower) and at Γ (one valley, 0.24 eV lower).", "The sums count the calculated bands' states within 1.2 eV of the band edges, with BoltzTraP2's limit on the Fermi function's argument (fd._FD_XMAX) set to 60. For the second set, our script finds the mean squared velocity at each energy in bins of 0.005 meV, on up to eight randomly shifted k-meshes.", "BoltzTraP2 interpolated the bands from 900 k-points that symmetry leaves distinct, and misses further points near the edges by about 1 meV. The crystal's lattice planes lie up to 9.0 Å apart, so each k-point near a band edge was put on a line of 16 across the zone, at right angles to those planes. As a check, the sums were repeated with lines of half as many, and with a Fourier series that is smoother from one line to the next, each time with other random shifts. That changes the given tables of Seebeck coefficients and conductivities by 1% or less, with a coefficient's size taken as at least 86 μV/K and at most 500."]}, "run_times": {"this_property": ["r²SCAN single point, 2 runs (32 atoms): 6 s (18 k-points) and 16 s (64 k-points) on 16 vCPUs (AMD EPYC).", "r²SCAN single point with band energies, 3 runs (32 atoms, 18 k-points): from 9 s (bands at 22 k-points) to 18 s (bands at 77 k-points) on 16 vCPUs (AMD EPYC), summing to 39 s.", "r²SCAN+SOC single point with band energies, 7 runs (32 atoms, 18 k-points): from 10 s (bands at 6 k-points) to 1.9 min (bands at 52 k-points) on 16 vCPUs, summing to 4.9 min.", "Gaussian-process model of a hybrid's correction to the bands, 3 runs: 1 to 3 s each on 4 vCPUs (AMD EPYC), summing to 6 s.", "HSE06+SOC single point with band energies, 3 runs (32 atoms, 8 k-points, light settings): from 2.3 min to 4.7 min (both of those: bands at 9 k-points) on 32 vCPUs (Intel Xeon), summing to 11 min.", "r²SCAN+SOC single point with band energies, 10 runs (32 atoms, 18 k-points): from 77 s to 2.4 min (both of those: bands at 76 k-points) on 16 vCPUs (Intel Xeon), summing to 18 min.", "BoltzTraP2, band interpolation and Boltzmann transport, 3 runs (32 atoms, 26 bands): from 23 s (452 irreducible k-points) to 27 s (900 irreducible k-points) on 4 vCPUs (AMD EPYC), summing to 75 s.", "BoltzTraP2, band interpolation and search for valleys (32 atoms, 26 bands, 140 irreducible k-points): 3 s on 4 vCPUs (AMD EPYC).", "Together these used 12 vCPU-hours."]}}